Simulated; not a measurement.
{"material": "amorphous Si₃₈Al₂₇Ca₁₉B₁₆ oxynitride with 38% N", "nominal_atomic_percent": {"Al": 11.54, "B": 6.84, "Ca": 8.12, "N": 21.76, "O": 35.51, "Si": 16.24}, "how_its_cells_were_made": "The learned potential PET-MAD-S 1.6 cooled 6 melts of about 100 atoms (starting temperature 4000 to 4400 K) at 110 to 120 K/ps, with its pressure corrected to DFT's, to 45% of their starting temperature, and then to 300 K in a few ps. VASP, in r²SCAN+rVV10 without spin, then relaxed each glass's atoms and volume at 0 K. Springs kept the hot anions from pairing. So fast a quench leaves more disorder than a real glass has, and the composition may really crystallise or unmix.", "caution": "Some of these results are doubtful; see the notes after them.", "cell": "Number 3 of 6. One cell's values scatter about the glass's.", "atoms_in_the_cell": {"Al": 11, "B": 6, "Ca": 8, "N": 21, "O": 34, "Si": 16}, "structure": {"method": "A learned potential's quench, last relaxed in r²SCAN+rVV10 by our DFT code.", "cubic_cell_side_angstrom": 10.574, "positions_angstrom": {"Al": [[7.22, 0.2, 6.4], [6.43, 7.32, 0.78], [8.06, 6.68, 8.71], [2.47, 0.98, 4.2], [8.89, 0.12, 3.65], [3.36, 4.45, 0.27], [1.1, 5.67, 6.87], [6.27, 5.12, 3.24], [2.11, 8.5, 6.81], [6.56, 7.73, 6.25], [6.17, 1.12, 9.25]], "B": [[8.02, 6.79, 4.05], [4.96, 9.27, 9.28], [1.71, 3.53, 8.38], [1.16, 5.59, 4.24], [4.63, 7.25, 2.18], [2.94, 2.35, 1.86]], "Ca": [[0.21, 1.86, 0.89], [5.28, 2.06, 3.98], [1.04, 5.95, 9.94], [0.49, 9.28, 9.3], [3.75, 10.3, 1.46], [7.7, 10.4, 0.89], [0.21, 3.09, 5.08], [4.37, 6.27, 8.87]], "N": [[4.22, 4.01, 6.76], [1.08, 0.79, 5.47], [4.1, 0.13, 4.12], [6.5, 3.44, 2.45], [4.31, 1.99, 1.68], [4.89, 4.75, 4.49], [0.35, 8.74, 6.09], [9.6, 2.5, 9.39], [2.87, 4.0, 9.11], [0.57, 4.37, 8.1], [9.34, 3.28, 2.04], [10.41, 0.44, 7.65], [8.12, 5.6, 3.27], [1.12, 7.02, 4.1], [5.92, 9.49, 6.08], [2.16, 2.31, 7.68], [5.73, 10.09, 9.98], [10.02, 10.47, 2.36], [3.25, 8.42, 5.37], [1.93, 4.94, 5.31], [8.77, 10.55, 5.41]], "O": [[8.56, 5.02, 8.61], [10.19, 6.11, 6.05], [0.28, 4.82, 3.51], [0.22, 8.2, 1.08], [9.04, 7.73, 4.26], [9.32, 10.5, 10.01], [1.85, 7.01, 7.78], [5.07, 4.14, 0.2], [3.03, 6.14, 0.22], [2.06, 1.48, 2.54], [7.64, 0.77, 8.14], [5.43, 6.45, 6.8], [8.42, 2.99, 4.43], [8.01, 7.99, 1.26], [6.68, 1.84, 5.92], [9.09, 3.1, 6.81], [3.08, 2.63, 4.65], [6.65, 1.94, 0.17], [1.95, 9.24, 2.91], [1.55, 10.27, 0.54], [4.17, 8.46, 8.72], [6.99, 4.45, 6.2], [6.6, 6.76, 9.75], [7.88, 7.7, 7.35], [4.91, 1.96, 8.43], [3.59, 7.17, 3.02], [5.6, 6.24, 2.02], [7.61, 1.08, 2.9], [9.85, 5.86, 1.2], [5.05, 8.34, 1.44], [6.79, 7.04, 4.6], [2.27, 10.07, 7.67], [9.5, 7.35, 9.69], [2.31, 3.44, 1.28]], "Si": [[9.23, 1.0, 8.79], [0.74, 9.6, 1.8], [9.52, 3.78, 8.33], [7.99, 2.72, 2.81], [2.48, 7.99, 3.88], [9.43, 7.38, 0.74], [5.47, 4.99, 6.1], [7.74, 3.06, 5.91], [10.36, 7.46, 5.17], [10.3, 10.31, 6.04], [4.49, 9.58, 5.24], [9.49, 4.89, 2.5], [3.42, 4.11, 5.2], [1.48, 0.86, 7.18], [3.76, 2.97, 8.03], [5.63, 2.89, 1.06]]}}, "density": {"method": "The volume that VASP's r²SCAN+rVV10 gave after the learned potential's quench.", "known_error": "It was 4% from the measured density (root mean square) in 45 oxide glasses and dense films.", "g_per_cm3": 2.77}, "thermal_conductivity": {"method": "Calculated by the harmonic theory of Allen and Feldman, in r²SCAN+rVV10 without spin, by our plane-wave PAW DFT code. That relaxed the cell's atoms again at its volume, to 0.003 eV/Å, and found its force constants by perturbation theory, at 500 eV and Γ. They were interpolated to 4×4×4 wavevectors, with the long-ranged forces of the Born charges. A mode's diffusivity sums its couplings to the others by the heat flux, and we gave that sum's delta function a Gaussian's standard deviation of 1.6 meV, which is four spacings of the lower half of the modes. The modes have Bose–Einstein statistics, and the structure is frozen at every temperature. Anharmonicity, the long free paths of sound waves, any electrons' heat and a film's interfaces are left out.", "known_error": "It usually reads low, and it failed its check on films. For about 55 bulk oxide glasses at room temperature, it gave a median 0.8 of the measured value, and 0.65 to 1.1 for eight in ten. About a quarter of those were measured as diffusivities, which we multiplied by our own heat capacities. For 19 oxide and nitride films the median was 0.8 too, but that range was 0.5 to 1.6, and it predicted the changes between one laboratory's films no better than assuming none. In–Zn and In–Ga–Zn oxides read 0.45 to 0.75, and no oxide of Hf or Zr could be checked. Other temperatures are nearly unchecked, and the cold values can be much lower still, as Si₃N₄'s was at 100 K.", "at_300_k_w_per_m_k": 0.971, "along_x_y_and_z_at_300_k_w_per_m_k": [1.09, 1.0, 0.822], "by_temperature_w_per_m_k": {"100 K": 0.452, "150 K": 0.656, "200 K": 0.799, "250 K": 0.899, "300 K": 0.971, "400 K": 1.07, "500 K": 1.12, "600 K": 1.16}}, "dielectric_response": {"method": "Perturbation theory in r²SCAN+rVV10 by our DFT code, on a shifted 2×2×2 mesh, with the ions' part from the harmonic modes at Γ. One soft mode can dominate that part in a cell.", "known_error": "These weren't themselves checked against measurements. In 356 oxide cells both constants were a median 2% above those of a method in VASP, whose static constant erred by about 25% against measured oxides. That one was 1.6 to 1.8 times too high for five of nine films with much La or Zr, and only 0.4 to 0.6 of the four highest measured constants, those of Nb₂O₅, SrTa₂O₆, LaLuO₃ and a bismuth borate.", "electronic_dielectric_constant": 3.09, "static_dielectric_constant": 8.26, "mean_born_charges_e": {"Al": 2.68, "B": 1.99, "Ca": 2.38, "N": -2.18, "O": -1.87, "Si": 3.06}}, "notes_on_the_results": {"caution": ["In this cell, as last relaxed in r²SCAN+rVV10 by our DFT code, boron has only two neighbours within 2 Å at 1 of 6 sites. The learned potential's fast quench often leaves such atoms, which a real glass needn't have. In r²SCAN+rVV10, cells with them typically have a harmonic mode at 1,800 to 2,100 cm⁻¹, which cells without them lack."]}, "run_times": ["r²SCAN+rVV10 relaxation, perturbation theory with a field and Allen–Feldman sums in our DFT code (96 atoms): 409 s on 16 vCPUs (AMD EPYC)."]}